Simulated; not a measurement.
{"step": "H in the O vacancy → the vacancy + H on a nearby anion, in a cell of charge +1", "site": "a vacancy of O", "place": "5.1 Å into the amorphous Al₂O₃ from interface 2, amorphous InGa₃Zn₂O₈ over amorphous Al₂O₃", "stack": "amorphous Al₂O₃ on amorphous InGa₃Zn₂O₈", "series": ["the reactions of one O vacancy (at O234, a vacancy of O) in a stack of amorphous Al₂O₃ on amorphous InGa₃Zn₂O₈, by the reagent", "the step H in the O vacancy → the vacancy + H on a nearby anion, in a cell of charge +1, at the O vacancy of amorphous Al₂O₃ in a stack of amorphous Al₂O₃ on amorphous InGa₃Zn₂O₈, by its depth at interface 2, amorphous InGa₃Zn₂O₈ over amorphous Al₂O₃", "H in the O vacancy → the vacancy + H on a nearby anion, in a cell of charge +1, at the vacancy that O234 leaves in a stack of amorphous Al₂O₃ on amorphous InGa₃Zn₂O₈, and in stacks made from the same glass, by the channel's share of In among In and Ga"], "model": "The clean cell has 270 atoms and is 11.0 × 11.0 Å in the plane. It repeats 14 Å of amorphous InGa₃Zn₂O₈ and 11 Å of amorphous Al₂O₃, with no vacuum. The periodic stack has 14 Å of amorphous InGa₃Zn₂O₈ and 11 Å of amorphous Al₂O₃, with two abrupt interfaces and no hydrogen. Both glasses were melted and quenched together, with walls to keep their cations from mixing, on the learned potential NEP89, and then annealed on the learned potential PET-MAD, while a restraint kept the layers from polarising along the normal. This one was chosen from 8 that r²SCAN relaxed, by their energies, gaps, built-in fields and odd coordinations. It was quenched as InGaZnO₄, and Ga then replaced half of the In, evenly in depth and on the sites with fewer neighbours. r²SCAN aged it by keeping whichever of 1022 local disturbances lowered it, and relaxed its atoms and its period at a fixed area. The glass rearranged on that replacement, with atoms moving by up to 2.2 Å, so a site may have other neighbours than in the InGaZnO₄ stack. It is one model of many possible local structures.", "method": "Plane-wave PAW DFT in our DFT code, with waves that fade out about a cutoff of 510 eV and end at 561, the one k-point (¼, ¼, ¼) and 0.01 eV of Gaussian smearing. A model of springs sketched routes for this step, with its possible partners and the sides from which they meet. A learned potential followed those, and proposed 4 routes. The meta-GGA r²SCAN took a single point at each one's top, and relaxed the ends of each, with all atoms free in a fixed lattice. It ran a climbing-image nudged elastic band of five inner images on 2 of them, and the one with about the lowest top is given, with a preference for the named bonds and for low ends. The screened hybrid HSE06 then relaxed that route's ends and band again. The values in the double range-separated hybrid HISS are single points on HSE06's structures. A charge's periodic images are removed by this study's own solution of Komsa and Pasquarello's model for layered dielectrics. A band edge is the bulk's in the same functional, lined up by the potential in its layer. Every functional's start, top and end were solved with a search for lower electronic states. This is one step at one site of one model, and another mechanism can be lower. The energies have no vibrations, tunnelling or temperature.", "known_errors": "Against 10 measured activation energies of H₂'s reaction with dangling bonds and of the H's loss, with zero-point terms, HSE06 was 0.35 eV off on average (16% of their size). That missed our marks, but beat predicting no change between like cases. The others' mean misses were: HISS 0.36 eV (17%), r²SCAN 0.39 eV (18%). At the Si and Ge of a channel, its barriers counted from H₂ in the gas were on average 0.33 eV too low (21%), and its energies to free an H atom 0.48 eV too high (18%). Some of the measured barriers count from H₂ dissolved in the oxide, which could move that first error by 0.1 eV (6%) either way. Those are all in Si, SiGe, SiC or SiO₂, and no other material's, passivant's or step's energy was checked. In 162 cases drawn at random, a wider search from another seed found a top over 0.1 eV lower in r²SCAN for 11, by up to 1.05 eV (65% of its barrier). In 124 cases, VASP's r²SCAN barrier on the same structures differed by 0.01 eV on average (0.9%).", "notes": ["In r²SCAN another route's end, with the products placed otherwise, lies 0.54 eV under this one's, so the barrier from there is that much higher."], "conventions": "The reaction energy is the end's less the start's. Each is this route's own local minimum, with the reactants or the products side by side, and their lowest form can lie well under it. Atoms keep their numbers in the clean stack, but for added ones and the site's own H, which follow those, and z runs across the layers. Each near atom is given in one periodic image, so a bond may cross the cell's edge. An IAO charge is an atom's charge in our DFT code's intrinsic atomic orbitals. This thin cell's gap is wider than the bulk's, so it can hold a carrier on atoms that it would leave in a thick layer.", "bonds_in_HSE06": {"broken": ["Al150–O199", "Al150–H271", "Al167–H271"], "formed": ["Al150–Al167", "O199–H271"]}, "barrier_eV": {"HSE06": 1.9, "HISS": 2.08, "r²SCAN": 1.95}, "reverse_barrier_eV": {"HSE06": 0.25, "HISS": 0.29, "r²SCAN": 0.13}, "reaction_energy_eV": {"HSE06": 1.65, "HISS": 1.79, "r²SCAN": 1.82}, "agreement_of_the_functionals": {"spread_of_the_barrier": "0.18 eV, or 9% of HSE06's barrier", "all_give_the_reaction_energy_one_sign": true}, "paths": {"HSE06": {"distance_along_it_angstrom": [0.0, 0.63, 1.27, 1.93, 2.58, 2.99, 3.3], "uncorrected_energy_eV": [0.0, 0.1, 0.25, 0.75, 1.92, 1.7, 1.68], "lengths_angstrom": {"Al150–Al167": [3.09, 3.12, 3.17, 3.0, 2.82, 2.73, 2.71], "Al150–O199": [2.02, 2.34, 2.8, 2.86, 2.75, 2.87, 2.95], "Al150–H271": [1.69, 1.66, 1.65, 1.7, 1.89, 2.08, 2.17], "Al167–H271": [1.59, 1.58, 1.57, 1.65, 2.02, 2.32, 2.42], "O199–H271": [2.61, 2.66, 2.61, 2.03, 1.25, 1.01, 0.99]}}, "r²SCAN": {"distance_along_it_angstrom": [0.0, 0.48, 1.03, 1.55, 2.12, 2.68, 3.22], "uncorrected_energy_eV": [0.0, 0.06, 0.2, 0.36, 1.02, 1.98, 1.85], "lengths_angstrom": {"Al150–Al167": [3.07, 3.1, 3.15, 3.12, 2.95, 2.81, 2.72], "Al150–O199": [2.02, 2.19, 2.66, 2.88, 2.85, 2.76, 2.93], "Al150–H271": [1.69, 1.67, 1.65, 1.65, 1.72, 1.9, 2.13], "Al167–H271": [1.59, 1.58, 1.57, 1.57, 1.7, 2.05, 2.39], "O199–H271": [2.61, 2.62, 2.71, 2.47, 1.89, 1.23, 1.01]}}}, "hydrogen's_vibrations_in_r²SCAN": {"moving_atoms_with_all_others_held": ["H271"], "harmonic_modes_per_cm": {"start": [682, 1011, 2226], "top": ["1009i", 933, 1608], "end": [617, 1319, 2764]}, "zero_point_energy_to_add_eV": {"barrier": {"H": -0.086, "D": -0.06}, "reverse_barrier": {"H": -0.134, "D": -0.095}, "reaction_energy": {"H": 0.048, "D": 0.034}}}, "rates": {"about": "Estimates as (kT/h) exp(−barrier/kT), with any zero-point term above, and with no entropy or tunnelling. They are for atoms that already lie as at that end, so the supply of a reactant isn't in them. A barrier under 0.15 eV has none, nor has a path with no top between its ends, or an end that is held or that lies over a dip. The isotope ratio is from the harmonic partition functions of the modes above. An error of 0.1 eV is a factor of 18 at 125 °C, and of 6 at 400 °C.", "forward at 125 °C": {"log10_per_second": {"HSE06": -10.0, "HISS": -12.3, "r²SCAN": -10.7}, "spread_in_decades": 2.3, "rate_over_that_with_D_for_every_moving_H": 2.3}, "forward at 400 °C": {"log10_per_second": {"HSE06": -0.4, "HISS": -1.8, "r²SCAN": -0.8}, "spread_in_decades": 1.4, "rate_over_that_with_D_for_every_moving_H": 1.8}, "reverse at 125 °C": {"log10_per_second": {"HISS": 10.9}, "rate_over_that_with_D_for_every_moving_H": 3.4}, "reverse at 400 °C": {"log10_per_second": {"HISS": 12.0}, "rate_over_that_with_D_for_every_moving_H": 2.2}}, "electrons_in_HSE06": {"gap of amorphous InGa₃Zn₂O₈, eV": 2.86, "start": {"iao_charges": {"H271": -0.27, "Al167": 1.29, "Al158": 1.35, "Al150": 1.22, "O199": -0.89}, "localised orbitals over the valence edge of amorphous InGa₃Zn₂O₈": [{"eV": -0.22, "spin": "both", "filling": 1.0, "largest_shares": {"O199": 0.3, "O219": 0.1, "O270": 0.07, "O262": 0.05}}]}, "top": {"iao_charges": {"H271": 0.18, "Al167": 0.98, "Al158": 1.34, "Al150": 1.05, "O199": -0.84}, "localised orbitals over the valence edge of amorphous InGa₃Zn₂O₈": [{"eV": 1.9, "spin": "both", "filling": 1.0, "largest_shares": {"H271": 0.23, "Al167": 0.2, "O199": 0.16, "Al150": 0.11}}]}, "end": {"iao_charges": {"H271": 0.34, "Al167": 0.88, "Al158": 1.34, "Al150": 0.95, "O199": -0.78}, "localised orbitals over the valence edge of amorphous InGa₃Zn₂O₈": [{"eV": 2.28, "spin": "both", "filling": 1.0, "largest_shares": {"Al167": 0.3, "Al150": 0.19, "H271": 0.12, "O270": 0.09}}]}}, "ends_in_HSE06": {"start": [{"atom": "H271", "bonds_angstrom": {"Al167": 1.587, "Al150": 1.692}, "bond_angles_degrees": [140.6]}, {"atom": "Al167", "bonds_angstrom": {"H271": 1.587, "O201": 1.744, "O220": 1.768, "O213": 1.8}, "bond_angles_degrees": [91.2, 103.1, 108.5, 111.9, 114.8, 126.0]}, {"atom": "Al158", "bonds_angstrom": {"O236": 1.714, "O267": 1.78, "O249": 1.817, "O208": 2.004}, "bond_angles_degrees": [84.3, 94.3, 102.4, 119.8, 121.3, 130.8]}, {"atom": "Al150", "bonds_angstrom": {"H271": 1.692, "O270": 1.841, "O233": 1.842, "O219": 1.91, "O236": 1.959, "O199": 2.021}}, {"atom": "O199", "bonds_angstrom": {"Al183": 1.759, "Al145": 1.852, "Al150": 2.021}, "bond_angles_degrees": [93.3, 129.9, 130.7]}], "end": [{"atom": "H271", "bonds_angstrom": {"O199": 0.991}}, {"atom": "Al167", "bonds_angstrom": {"O201": 1.805, "O220": 1.856, "O213": 1.922, "Al150": 2.711}, "bond_angles_degrees": [98.7, 104.3, 104.9, 112.8, 113.8, 120.5]}, {"atom": "Al158", "bonds_angstrom": {"O236": 1.716, "O267": 1.77, "O249": 1.819, "O208": 1.995}, "bond_angles_degrees": [85.0, 93.3, 104.2, 117.9, 118.2, 135.5]}, {"atom": "Al150", "bonds_angstrom": {"O270": 1.818, "O236": 1.823, "O233": 1.891, "O219": 1.944, "Al167": 2.711}}, {"atom": "O199", "bonds_angstrom": {"H271": 0.991, "Al183": 1.777, "Al145": 1.908}, "bond_angles_degrees": [93.3, 98.9, 160.9]}]}, "near_atoms_in_HSE06_angstrom": {"start": {"H271": [0.67, -1.0, 1.08], "O199": [-0.82, 0.45, -0.5], "Al150": [-0.97, -1.17, 0.7], "Al167": [2.08, -0.86, 0.37], "Al183": [0.55, 1.09, -1.39], "O219": [-1.5, 0.3, 1.8], "O220": [1.98, 0.73, -0.41], "Al145": [-2.2, 1.34, 0.36], "O270": [-0.52, -2.6, -0.37], "O262": [-1.68, -1.31, -2.34], "O122": [0.62, 0.26, -2.96], "Al159": [-0.71, 1.71, 2.56], "O233": [-2.72, -1.75, 0.69], "O71": [-1.41, 2.77, 1.27], "O201": [2.89, -0.77, 1.91], "O213": [2.81, -2.02, -0.8], "O236": [-0.92, -2.31, 2.29], "O205": [0.69, 2.75, -1.91], "O137": [-3.04, 1.81, -1.18], "O249": [-0.2, 0.09, 4.03], "Al158": [-0.09, -1.68, 3.65], "Al141": [-3.74, -0.79, 1.8], "Al151": [-2.48, -3.28, 1.64], "O267": [1.63, -2.03, 3.93]}, "top, those over 0.1 Å from the start": {"H271": [0.0, 0.0, 0.0], "O199": [-0.66, 0.88, -0.62], "Al150": [-0.89, -1.4, 0.91], "Al167": [1.82, -0.82, 0.32], "Al183": [0.75, 1.28, -1.56], "O219": [-1.42, 0.27, 1.68], "O220": [2.06, 0.78, -0.51], "O270": [-0.59, -2.72, -0.31], "O262": [-1.62, -1.28, -2.25], "O122": [0.67, 0.32, -3.03], "O233": [-2.69, -1.82, 0.81], "O201": [2.76, -0.75, 1.85], "O236": [-0.87, -2.41, 2.41], "O205": [0.8, 2.91, -2.12], "Al158": [-0.11, -1.74, 3.79], "Al151": [-2.55, -3.38, 1.71]}, "end, those over 0.1 Å from the start": {"H271": [-0.23, 0.44, -0.03], "O199": [-0.67, 1.07, -0.66], "Al150": [-0.82, -1.42, 0.9], "Al167": [1.77, -0.86, 0.37], "Al183": [0.81, 1.31, -1.62], "O219": [-1.4, 0.3, 1.6], "Al145": [-2.24, 1.44, 0.35], "O270": [-0.64, -2.76, -0.32], "O262": [-1.63, -1.27, -2.24], "O122": [0.66, 0.31, -3.04], "O233": [-2.67, -1.8, 0.8], "O71": [-1.48, 2.78, 1.35], "O201": [2.79, -0.75, 1.87], "O236": [-0.91, -2.43, 2.42], "O205": [0.81, 2.93, -2.18], "Al158": [-0.1, -1.72, 3.77], "Al151": [-2.54, -3.36, 1.69]}}, "other_routes_in_r²SCAN": ["Its top lies 0.25 eV over the given one's."], "run_times": ["r²SCAN relaxation in our DFT code (270 atoms): 85 s on 16 vCPUs (AMD EPYC).", "r²SCAN single point with a search for lower states in our DFT code, 4 runs (270 atoms): 137 to 201 s each on 16 vCPUs (AMD EPYC, Intel Xeon).", "sketches of the reaction's routes from a model of springs: 5 s on 2 vCPUs (AMD EPYC).", "searches for saddles and their ends with a learned potential, and not DFT (270 atoms): 45 s on one shared H100.", "r²SCAN single point in our DFT code, 4 runs (270 atoms): 44 to 73 s each on 16 vCPUs (AMD EPYC, Intel Xeon).", "r²SCAN relaxation of a reaction's end in our DFT code, 8 runs (270 atoms): 91 to 265 s each on 16 vCPUs (AMD EPYC, Intel Xeon).", "r²SCAN elastic band in our DFT code, 2 runs (270 atoms): 772 to 1,273 s each on 16 vCPUs (AMD EPYC, Intel Xeon).", "HSE06 relaxation in our DFT code (270 atoms): 25 s on one H200.", "HSE06 single point with a search for lower states in our DFT code (270 atoms): 588 s on 32 vCPUs (AMD EPYC).", "HSE06 relaxation of a reaction's end in our DFT code, 2 runs (270 atoms): 19 to 22 s each on one H200.", "HSE06 elastic band in our DFT code (270 atoms): 115 s on one H200.", "HSE06 single point with a search for lower states in our DFT code, 3 runs (270 atoms): 39 to 42 s each on one H200.", "HISS single point with a search for lower states in our DFT code, 3 runs (270 atoms): 54 to 67 s each on one H200.", "HISS single point with a search for lower states in our DFT code (270 atoms): 559 s on 32 vCPUs (AMD EPYC).", "r²SCAN displacements of hydrogen in our DFT code, 3 runs (270 atoms): 169 to 241 s each on 16 vCPUs (AMD EPYC, Intel Xeon)."]}